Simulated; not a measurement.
{"formula": "Sr2MgFeO6", "space_group": "Fm-3m", "property": "magnetic moments under pressure", "method": {"name": "r²SCAN+U (U = 2.5 eV on Fe), from cells of slightly less and more volume with the shape and atoms relaxed, at 0 K", "program": "dft", "known_error": "In our tests of r²SCAN on three strongly magnetic metals, the net moment's fall with pressure was within 12% of the measured one in two of them, but three times too small in YFe₂, and in 29 crystals whose d ln m/d ln V was 1 or more, another meta-GGA found no magnetic order in half, and typically differed by a factor of two in the rest."}, "notes": ["The remaining notes are on the crystal's structure and ground state.", "r²SCAN+U can choose the wrong magnetic order, or give one to a crystal that really has none."], "caution": "The crystal's structure or ground state is in some doubt; see the notes after the results.", "structure": {"cell": {"a": 7.736}, "sites": [["Sr", "8c", 0.25, 0.25, 0.25], ["Mg", "4a", 0, 0, 0], ["Fe", "4b", 0.5, 0.5, 0.5], ["O", "24e", 0.2625, 0, 0]], "relaxed_in": "r²SCAN+U (U = 2.5 eV on Fe)", "starting_structure": "a calculated one from the Alexandria database"}, "values": {"log_moment_slope_with_log_volume": 0.24, "hydrostatic_bulk_modulus_GPa": 139}, "ground_state": {"method": "r²SCAN+U", "program": "dft", "energy_above_hull_meV_per_atom": 57, "magnetic_order": "ferromagnetic"}, "notes_on_the_results": {"notes": ["With 2% less and more volume (steps of 0.02 in ln V), and the shape and atoms relaxed, in the same magnetic order, the pressure changes by +2.92 and −2.66 GPa, which is a bulk modulus of 139 GPa.", "The integral of the spin density's size, which is 0.43 μB per atom, changes by −0.46% when squeezed and by +0.50% when stretched, so d ln m/d ln V is 0.24. The net moment doesn't change.", "The remaining notes are on the crystal's structure and ground state.", "The Fe ions lie on a symmetry axis and, by a rough count from the net moment, may have their d level partly filled. Uniform strains that split it led to no clearly lower state, but no run started from a Jahn–Teller distortion that alternates from ion to ion. So r²SCAN+U could have missed a gap that needs such a distortion, or an order of the orbitals or charges.", "The crystal comes out as a metal with its U, which suits insulators: a U favours moments, and an order of charges or orbitals that would open a gap can be missed."]}, "run_times": {"this_property": ["r²SCAN+U relaxation in a fixed cell, 3 runs (10 atoms, 9×9×9 k-mesh, spin-polarised): from 5 s (1 step) to 13 s (3 steps) on 16 vCPUs, summing to 24 s."]}}